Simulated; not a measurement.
{"material": "amorphous SiO₂/largely crystalline HfO₂ with an oxide layer of Al, at 10.9×10¹⁴ cations/cm²", "family": "thinner and thicker dipole layers between amorphous silica and largely crystalline hafnia", "design": {"dopant": "Al", "codopant": null, "share": 50, "cations": 12}, "added_cations_1e14_per_cm2": {"Al": 10.88}, "method": "Learned potentials made this structure. NEP89 quenched the two films, and PET-MAD relaxed them, and then, with every mass set to 25 u, melted the middle of the stack at 5000 K, held it at 3200 K for 4.5 ps, cooled it to 1400 K in 9 ps and then to 100 K, and relaxed it. r²SCAN at 500 eV (PAW, Γ point, dipole correction) then relaxed it for up to 12 steps, towards 0.12 eV/Å. Atoms tagged 0 stayed where the potentials put them, and those tagged 2 moved as one body. The undoped stacks' and crystalline oxides' values were calculated beforehand in the DFT code, with the same PAW files. A threshold shift is the vacuum step of a blank, which is the same stack with a layer of HfO₂, less this stack's. The blank's layer has as many cations as this one. What HSE06 adds to the blank is taken from a blank with eight. No cell was tested for whether bonds still join the silica to the hafnia.", "check_against_measurements": "At this dose the method failed its check. With La, Al and Y, mean shifts from the blank were 0.37 V off, where predicting no shift gives 0.29, though the three came out in the measured order. From the stack with no layer, which wasn't the check's zero, they were 0.20 V off. The measured values were interpolated or scaled from other doses, and the other elements and quantities are unchecked at this one. Measured with Al alone, in other stacks: +40 mV for each 10¹⁴/cm² (Suarez-Segovia et al., IEEE Electron Device Letters), and +0.12 V for 0.56 nm of its oxide (Zheng et al., IEEE Transactions on Electron Devices, 2022).", "limits": "There is no silicon channel, gate metal or fixed charge, and the layer was put at the interface by hand. The potentials have no explicit long-range electrostatics. PET-MAD's energies favour large dipoles more than r²SCAN's do, so it probably exaggerates differences between layers. The slab's free faces can set its gap. The melt's height is fixed by an assumed volume for each oxide, which the added thickness mostly repeats.", "note": "This is one small glass. Its step scatters from glass to glass by 0.6 to 1.2 V, depending on the layer, so only the mean of many is a prediction. A state's shares are as the DFT code divides it among the atoms, and another division would give other shares.", "zero_of_the_shifts": "The blank only adds HfO₂ to HfO₂, which should shift nothing, yet its vacuum step lies 0.41 ± 0.05 V from that of the stack with no layer, for an unknown cause. So the zero of these shifts is unsure by about that much, and those from the blank were mostly more negative than the measured ones.", "threshold_shift_of_all_cells_V": {"mean": 0.295, "standard_error": 0.088, "cells": 125, "mean_from_the_stack_with_no_layer": 0.718}, "r2SCAN": {"vacuum_step_hafnia_less_silica_eV": -4.017, "slab_gap_eV": 2.511, "highest_filled_state_shares": {"O": 0.95, "Si": 0.04, "Hf": 0.0, "Al": 0.01}, "lowest_empty_state_shares": {"O": 0.4, "Si": 0.0, "Hf": 0.6, "Al": 0.0}, "threshold_shift_V": 2.933, "largest_force_left_eV_per_angstrom": 0.056, "dopants": {"Al": {"effective_coordination_number": 4.38, "oxygen_bond_angstrom": 1.798, "share_of_its_oxygens_on_Si": 0.3, "share_of_its_oxygens_on_Hf": 0.58}}, "Si_O_Si_bridges": 42, "oxygens_on_one_Si": 12, "O_O_bonds": 0}, "structure_from_the_learned_potentials": {"cell_angstrom": [10.5, 10.5, 30.0], "elements": "O O O Si O O Si O O Si Si Si O O Si Si O Si O Si O Si Si Si O O Si O Si O O O Si Si O O Si O O Si O O Si O O O O O O O O O O Si O Si Si O O Si O O O O O O O O Si O O O O O O O Hf Hf Hf Hf Hf Hf O Hf O Hf O O O O Hf O Hf O O O Hf O O Hf O O O O O O Hf Hf O O O O Hf Hf O O O O O O O O O O Hf O O O O O Hf Hf Hf Hf O Hf O Hf O O O O O Hf O Al Al O O Al O Al O O O O O O O Al O Al Al O Al O O O Al O O Al Al Al", "tags": "100100001000001110111101111100100010100001000010111100110001100001110101211222212111111212221122221122111111212121212111212221212211222212121221111111111111111111111111111111", "positions_angstrom": [[10.347, 0.122, 13.387], [1.394, 6.51, 7.757], [8.62, 4.161, 5.5], [0.567, 6.514, 11.341], [8.257, 10.079, 9.039], [5.277, 7.773, 5.971], [3.845, 8.242, 6.539], [9.301, 0.424, 6.938], [4.951, 8.438, 10.357], [4.896, 7.31, 9.25], [1.675, 0.043, 9.125], [8.517, 4.153, 8.628], [9.757, 8.275, 7.671], [2.667, 0.768, 8.088], [8.238, 10.273, 10.647], [7.106, 2.45, 11.365], [5.728, 2.251, 12.232], [6.628, 7.547, 6.825], [4.357, 5.986, 9.989], [2.818, 0.305, 12.234], [4.041, 2.203, 10.223], [5.438, 9.165, 11.677], [4.367, 3.67, 6.542], [2.626, 9.569, 15.15], [9.432, 9.39, 11.151], [0.664, 7.714, 12.405], [8.446, 5.113, 11.53], [8.419, 0.36, 15.217], [2.022, 5.938, 6.374], [6.277, 7.185, 8.392], [6.828, 9.804, 11.283], [3.202, 4.806, 6.408], [3.911, 0.792, 7.078], [8.727, 9.536, 7.589], [6.532, 2.66, 9.831], [3.847, 7.892, 8.143], [9.76, 0.995, 14.549], [3.892, 2.138, 6.12], [4.679, 3.568, 8.132], [0.535, 7.675, 8.477], [0.061, 2.708, 6.668], [7.87, 3.694, 12.038], [7.195, 4.681, 6.17], [7.486, 8.92, 6.757], [1.434, 8.998, 8.721], [0.747, 5.16, 5.658], [8.723, 8.511, 13.755], [3.81, 9.864, 6.297], [0.064, 7.051, 9.882], [8.227, 1.302, 11.215], [5.806, 8.244, 12.992], [3.047, 1.897, 12.544], [7.202, 4.192, 7.708], [10.064, 4.243, 6.319], [3.714, 6.906, 12.448], [3.513, 5.74, 11.392], [5.148, 2.332, 9.06], [7.341, 6.294, 6.109], [0.371, 0.977, 8.924], [4.219, 2.705, 11.768], [2.072, 0.078, 10.768], [2.702, 7.331, 5.785], [9.688, 4.899, 7.77], [8.979, 2.593, 8.744], [5.714, 4.137, 5.692], [9.997, 5.389, 11.875], [4.022, 4.287, 11.923], [8.276, 5.022, 9.925], [9.943, 1.676, 7.792], [1.935, 5.687, 11.058], [5.21, 1.019, 8.073], [4.301, 10.177, 12.12], [10.043, 0.748, 24.5], [0.627, 5.89, 17.607], [1.492, 8.981, 18.561], [1.294, 3.142, 22.484], [3.046, 4.559, 22.966], [1.293, 1.896, 24.072], [8.299, 7.141, 24.076], [0.369, 7.869, 17.097], [6.546, 4.56, 22.965], [8.116, 3.026, 20.341], [2.764, 1.478, 20.466], [8.377, 8.723, 20.284], [3.337, 5.54, 17.548], [2.885, 0.028, 18.822], [6.916, 7.297, 19.949], [8.305, 8.39, 22.493], [4.75, 3.924, 18.982], [1.295, 5.669, 22.685], [10.046, 9.805, 22.978], [1.297, 8.391, 22.492], [9.805, 0.848, 17.886], [9.639, 9.476, 17.174], [10.049, 8.437, 24.455], [3.045, 8.439, 24.448], [8.295, 1.894, 24.07], [3.043, 3.192, 24.441], [1.413, 8.537, 15.624], [6.28, 5.526, 19.256], [10.044, 3.19, 24.446], [4.794, 0.421, 22.682], [10.14, 9.547, 20.894], [4.643, 9.392, 18.77], [0.861, 3.552, 16.145], [6.289, 6.193, 17.342], [4.965, 8.286, 20.387], [1.145, 2.749, 20.304], [4.797, 5.673, 22.677], [0.303, 1.001, 15.912], [6.542, 3.19, 24.436], [4.498, 6.415, 19.85], [3.043, 9.807, 22.975], [6.302, 0.206, 18.471], [3.05, 5.996, 24.494], [6.651, 4.439, 20.936], [8.297, 0.417, 22.686], [10.11, 4.437, 20.657], [2.297, 10.249, 13.693], [3.095, 2.971, 16.832], [3.044, 0.751, 24.497], [9.9, 7.262, 19.648], [1.292, 0.419, 22.687], [4.792, 3.147, 22.482], [6.544, 9.808, 22.974], [6.499, 9.6, 20.828], [6.546, 5.997, 24.493], [2.779, 0.214, 16.417], [8.3, 3.142, 22.484], [8.297, 5.67, 22.682], [8.1, 8.994, 15.757], [4.555, 2.578, 20.469], [4.793, 1.897, 24.066], [4.798, 7.143, 24.072], [10.045, 5.995, 24.498], [10.046, 4.557, 22.97], [8.255, 10.381, 19.083], [1.296, 7.142, 24.077], [3.099, 4.127, 20.887], [6.548, 8.439, 24.446], [3.009, 9.284, 20.72], [4.796, 8.395, 22.49], [6.542, 0.75, 24.495], [1.168, 8.234, 20.415], [8.952, 2.446, 17.104], [7.387, 7.488, 13.297], [7.336, 3.332, 17.0], [7.544, 6.28, 12.133], [1.584, 4.103, 18.917], [7.674, 6.161, 16.179], [1.288, 1.367, 18.3], [4.416, 7.402, 13.948], [7.671, 4.094, 18.659], [9.02, 7.223, 16.538], [6.686, 9.49, 17.025], [9.818, 1.94, 19.868], [6.502, 1.849, 20.239], [5.655, 3.935, 16.477], [7.006, 7.224, 14.998], [1.795, 1.812, 16.461], [4.453, 5.998, 14.912], [0.307, 5.613, 19.394], [4.744, 2.757, 17.435], [6.386, 1.844, 17.337], [4.807, 5.516, 16.458], [1.833, 6.397, 20.015], [8.277, 4.533, 15.959], [3.952, 8.72, 14.99], [1.906, 4.519, 17.155], [9.538, 2.559, 14.264], [4.409, 1.388, 18.64], [3.176, 5.258, 19.418], [10.072, 9.044, 12.704], [9.675, 3.441, 15.715]]}, "structure_after_r2SCAN": {"cell_angstrom": [10.5, 10.5, 30.0], "elements": "O O O Si O O Si O O Si Si Si O O Si Si O Si O Si O Si Si Si O O Si O Si O O O Si Si O O Si O O Si O O Si O O O O O O O O O O Si O Si Si O O Si O O O O O O O O Si O O O O O O O Hf Hf Hf Hf Hf Hf O Hf O Hf O O O O Hf O Hf O O O Hf O O Hf O O O O O O Hf Hf O O O O Hf Hf O O O O O O O O O O Hf O O O O O Hf Hf Hf Hf O Hf O Hf O O O O O Hf O Al Al O O Al O Al O O O O O O O Al O Al Al O Al O O O Al O O Al Al Al", "tags": "100100001000001110111101111100100010100001000010111100110001100001110101211222212111111212221122221122111111212121212111212221212211222212121221111111111111111111111111111111", "positions_angstrom": [[10.718, -0.042, 13.328], [1.394, 6.51, 7.757], [8.62, 4.161, 5.5], [0.586, 6.404, 11.25], [8.257, 10.079, 9.039], [5.277, 7.773, 5.971], [3.845, 8.242, 6.539], [9.301, 0.424, 6.938], [4.939, 8.471, 10.332], [4.896, 7.31, 9.25], [1.675, 0.043, 9.125], [8.517, 4.153, 8.628], [9.757, 8.275, 7.671], [2.667, 0.768, 8.088], [8.34, 10.155, 10.634], [7.085, 2.402, 11.37], [5.737, 2.357, 12.29], [6.628, 7.547, 6.825], [4.434, 5.984, 10.035], [3.063, 0.234, 12.144], [4.057, 2.218, 10.248], [5.592, 9.072, 11.632], [4.367, 3.67, 6.542], [2.924, 9.354, 15.045], [9.737, 9.546, 11.013], [0.689, 7.554, 12.369], [8.519, 5.008, 11.51], [8.915, 0.258, 15.356], [2.022, 5.938, 6.374], [6.277, 7.185, 8.392], [7.166, 9.236, 11.333], [3.202, 4.806, 6.408], [3.911, 0.792, 7.078], [8.727, 9.536, 7.589], [6.538, 2.631, 9.845], [3.847, 7.892, 8.143], [10.156, 0.859, 14.465], [3.892, 2.138, 6.12], [4.679, 3.568, 8.132], [0.535, 7.675, 8.477], [0.061, 2.708, 6.668], [8.004, 3.561, 12.004], [7.195, 4.681, 6.17], [7.486, 8.92, 6.757], [1.434, 8.998, 8.721], [0.747, 5.16, 5.658], [8.822, 8.622, 13.556], [3.81, 9.864, 6.297], [0.017, 7.03, 9.865], [8.006, 1.087, 11.316], [5.81, 8.106, 12.946], [3.129, 1.81, 12.578], [7.202, 4.192, 7.708], [10.064, 4.243, 6.319], [3.601, 6.858, 12.464], [3.496, 5.716, 11.359], [5.148, 2.332, 9.06], [7.341, 6.294, 6.109], [0.371, 0.977, 8.924], [4.223, 2.719, 11.788], [2.223, 0.01, 10.745], [2.702, 7.331, 5.785], [9.688, 4.899, 7.77], [8.979, 2.593, 8.744], [5.714, 4.137, 5.692], [10.092, 5.224, 11.8], [3.941, 4.278, 11.964], [8.253, 5.008, 9.929], [9.943, 1.676, 7.792], [1.962, 5.645, 10.886], [5.21, 1.019, 8.073], [4.64, 10.303, 11.984], [10.446, 0.454, 24.279], [1.024, 5.635, 17.385], [1.927, 8.731, 18.352], [1.697, 2.847, 22.263], [3.449, 4.264, 22.745], [1.696, 1.602, 23.851], [8.702, 6.846, 23.854], [0.715, 7.617, 16.938], [6.948, 4.265, 22.744], [8.487, 2.782, 20.1], [3.153, 1.229, 20.239], [8.786, 8.518, 19.999], [3.75, 5.337, 17.358], [3.265, -0.197, 18.538], [7.333, 7.082, 19.698], [8.708, 8.096, 22.272], [5.154, 3.703, 18.769], [1.698, 5.375, 22.464], [10.449, 9.51, 22.757], [1.7, 8.096, 22.271], [10.143, 0.658, 17.597], [10.001, 9.201, 17.13], [10.452, 8.143, 24.234], [3.448, 8.145, 24.227], [8.698, 1.599, 23.849], [3.446, 2.897, 24.22], [1.64, 8.404, 15.459], [6.683, 5.312, 19.035], [10.447, 2.895, 24.225], [5.197, 0.126, 22.461], [10.542, 9.274, 20.677], [5.022, 9.187, 18.579], [1.293, 3.361, 15.92], [6.674, 5.978, 17.125], [5.36, 8.057, 20.163], [1.523, 2.481, 20.023], [5.2, 5.379, 22.456], [0.752, 0.818, 15.758], [6.945, 2.896, 24.215], [4.902, 6.181, 19.668], [3.446, 9.513, 22.754], [6.67, 0.003, 18.269], [3.453, 5.702, 24.273], [7.062, 4.216, 20.723], [8.7, 0.122, 22.465], [10.524, 4.187, 20.433], [2.686, 10.011, 13.583], [3.522, 2.773, 16.632], [3.447, 0.456, 24.276], [10.322, 7.026, 19.378], [1.696, 0.124, 22.466], [5.195, 2.852, 22.261], [6.947, 9.513, 22.753], [6.905, 9.343, 20.625], [6.949, 5.702, 24.272], [3.139, 0.008, 16.309], [8.704, 2.847, 22.263], [8.7, 5.375, 22.461], [8.492, 8.813, 15.612], [4.926, 2.341, 20.233], [5.196, 1.602, 23.845], [5.201, 6.848, 23.851], [10.448, 5.7, 24.277], [10.449, 4.262, 22.749], [8.606, 10.221, 18.895], [1.7, 6.847, 23.856], [3.512, 3.887, 20.673], [6.95, 8.144, 24.225], [3.417, 9.008, 20.544], [5.199, 8.101, 22.269], [6.945, 0.456, 24.274], [1.593, 7.984, 20.19], [9.403, 2.368, 16.924], [7.495, 7.552, 13.119], [7.75, 3.154, 16.764], [7.683, 6.183, 12.172], [2.014, 3.87, 18.694], [8.013, 5.994, 15.898], [1.644, 1.191, 18.115], [4.538, 7.18, 13.864], [8.058, 3.886, 18.448], [9.398, 7.002, 16.279], [7.048, 9.298, 16.833], [10.178, 1.703, 19.642], [6.871, 1.62, 20.048], [6.067, 3.73, 16.267], [7.318, 7.161, 14.846], [2.2, 1.664, 16.285], [4.802, 5.73, 14.701], [0.716, 5.361, 19.169], [5.173, 2.548, 17.216], [6.832, 1.655, 17.164], [5.197, 5.294, 16.245], [2.23, 6.139, 19.814], [8.652, 4.383, 15.719], [4.185, 8.408, 15.057], [2.336, 4.32, 16.93], [9.908, 2.396, 14.125], [4.798, 1.181, 18.4], [3.591, 5.022, 19.21], [10.261, 8.996, 12.538], [10.091, 3.348, 15.525]]}, "run_times": ["melt and quench of 2 cells with the learned potential PET-MAD, 64 runs (174 atoms): 3,056 to 6,190 s each on 4 vCPUs (AMD EPYC).", "r²SCAN relaxation, 128 runs (174 atoms): 103 to 1,002 s each on 16 vCPUs (AMD EPYC, Intel Xeon).", "HSE06 single point, 4 runs (174 atoms): 357 to 930 s each on 16 vCPUs (AMD EPYC, Intel Xeon)."]}